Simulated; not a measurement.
{"formula": "TiSiO4", "space_group": "F-43m", "property": "point defect", "of": {"defect": "Tb on Ti's site"}, "method": {"name": "HSE06 supercell at one k-point, with the atoms held where r²SCAN left them after a search in PBEsol, and corrected for its size, with the 4f electrons of Tb held in the core, as many as Tb³⁺ has", "program": "VASP 6.6.1, with our DFT code for the band gap and the permittivities, and pydefect 0.10.1 for the correction", "known_error": "This sort of defect wasn't checked systematically, but donors' levels deeper than 0.1 eV were 0.3 eV from measured ones on average, and anion vacancies' 0.5 eV; any level at which the 4f shell of Tb gains or loses an electron is missing, and so is any charge that needs one; it binds localised holes less deeply than our study in r²SCAN, by up to 2 eV in the widest gaps."}, "notes": ["Charges from +1 to −1 were calculated, in a supercell of 48 atoms whose images lie 11.2 Å apart. There, at one mean-value k-point, away from Γ, VASP relaxed twelve defect structures with PBEsol, and then, with r²SCAN, the best at each charge that the defect held. A relaxation stops, often at its first step in the second functional, once it is predicted to gain under 4 meV more in the first or 8 meV in the second, and that gain is counted. One that runs out of steps may have up to 50 meV left. The size correction (after Kumagai and Oba) uses a static permittivity of 4.7.", "The 4f electrons of Tb are held in the core, so any band edge, level or trapping that they would bring is left out.", "Only the nearest neighbours are listed, so longer bonds may be left out.", "In such a compound of Ti, HSE06's gap may be too wide as well as too narrow, and the levels' depths err with it.", "The remaining notes are on the crystal's structure and ground state.", "In a wide-gap oxide of Ti, V, Nb, Ta, Mo or W, the gap in r²SCAN is typically 0 to 15% below the measured edge of absorption, by our tests."], "caution": "Some of these results are doubtful; see the notes after them.", "structure": {"cell": {"a": 7.89}, "sites": [["Ti", "4a", 0, 0, 0], ["Si", "4c", 0.25, 0.25, 0.25], ["O", "16e", 0.1316, 0.1316, 0.1316]], "relaxed_in": "r²SCAN", "starting_structure": "a calculated one from the Alexandria database"}, "values": {"host_band_gap_eV": 5.86, "stable_charges": [0, -1], "further_charges_may_be_stable": true, "transition_levels": [{"charges": "0/-1", "above_valence_band_eV": 1.19, "below_conduction_band_eV": 4.67}]}, "ground_state": {"method": "r²SCAN", "program": "our DFT code", "energy_above_hull_meV_per_atom": 85, "magnetic_order": "none"}, "notes_on_the_results": {"notes": ["VASP then ran HSE06 on three of the defect's structures and on the perfect cell, with the atoms held. Those are the states that were stable in r²SCAN or might become so, and the hybrid hasn't tested any other charge. The valence-band top is the perfect cell's highest level, moved by r²SCAN's step from its k-point to the true top, and the gap of 5.9 eV is HSE06's by our DFT code.", "As the Fermi level rises through the gap, the defect's charge goes from 0 to −1. (0/−1) lies 1.19 eV above the valence-band top and 4.67 eV below the conduction-band bottom. No positive state was found to be stable in the gap (but no starting structure put a second hole into the first one's distortion).", "Counting from the valence-band top, the study from r²SCAN's energies, in the same gap, has (0/−1) at 2.13 eV. That study's energy at a charge of 0 isn't plain r²SCAN's, whose self-interaction tends to spread a carrier. The trapped hole's energy is taken from its orbital, as calculated in the same structure without that carrier.", "At a charge of −1, it has 4 O at 2.12 Å, where Ti had 4 O at 1.80 Å, and lies 0.3 Å off the site, and 3 O atoms have moved 0.7 to 0.9 Å off their sites. At a charge of 0, with one unpaired electron and 69% of the atoms' spin on one O, it has 4 O at 2.08 to 2.29 Å, where Ti had 4 O at 1.80 Å, and lies 0.3 Å off the site, and 2 O atoms have moved 0.9 to 1.0 Å off their sites.", "At a charge of +1, HSE06 leaves a force of 1.4 eV/Å, net of any in the perfect cell, on an atom of a localised state that misses being stable by 0.07 eV, so that state might gain up to some tenths of an eV by relaxing. With self-interaction taken out, the study in r²SCAN traps a hole 2.13 eV from the valence-band top, at a charge of 0. Methods can differ by half an eV or more on such a carrier, even on one structure."]}, "run_times": {"this_property": ["Our DFT code, r²SCAN single point (6 atoms, 4×4×4 k-mesh): 4 s on 4 vCPUs (AMD EPYC).", "Our DFT code, HSE06 single point (6 atoms, 4×4×4 k-mesh): 13 s on 16 vCPUs (AMD EPYC).", "Our DFT code, r²SCAN single point with band energies (6 atoms, 6×6×6 k-mesh, bands at 4 k-points): 5 s on 4 vCPUs (AMD EPYC).", "Our DFT code, r²SCAN DFPT Γ-point phonons, permittivity and Born charges with their ground state (6 atoms, 4×4×4 k-mesh, further k-points of its own for the field's response): 20 s on 4 vCPUs (AMD EPYC).", "pydefect, finite-size charge corrections, 24 runs: 2 to 3 s each on 4 vCPUs (AMD EPYC), summing to 54 s.", "Its runs, timed or not, include those on the perfect crystal, and the semilocal search for the defect's structures."]}}